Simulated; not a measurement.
{"formula": "Na3PaF8", "space_group": "I4/mmm", "property": "Bader charges", "method": {"name": "r²SCAN, with Bader's analysis of the density", "program": "our DFT code", "known_error": "In our tests on over 100 crystals, our DFT code's and VASP's mean charges of an element differed by 0.01 e in the median, and by about 0.3 e at most, in perchlorates, where our DFT code's match a calculation with all the electrons."}, "notes": ["A Bader charge is not an oxidation state: in a salt it's usually smaller, and in an alloy it also counts how the atoms share the space.", "Our own script averages the atoms' charges, and gives any maximum of the density on a bond between two like atoms of a non-metal or metalloid to those atoms.", "The values leave out spin–orbit coupling.", "The remaining notes are on the crystal's structure and ground state.", "Few compounds of Pa have been made, so a missing competing phase is likelier than usual.", "Where empty 5f levels set the gap, that in r²SCAN can be far narrower than a hybrid functional's, and we haven't tested it against measurement.", "With spin–orbit coupling a gap in r²SCAN is usually too narrow, so it needn't be nearer the real one than the gap without."], "values": {"mean_charges_e": {"Na": 0.92, "Pa": 3.28, "F": -0.75}, "mean_basin_volumes_Å3": {"Na": 8.1, "Pa": 14.7, "F": 14.9}}, "structure": {"cell": {"a": 5.423, "c": 10.817}, "sites": [["Na", "2a", 0, 0, 0], ["Na", "4d", 0, 0.5, 0.25], ["Pa", "2b", 0, 0, 0.5], ["F", "16m", 0.2351, 0.2351, 0.3822]], "relaxed_in": "r²SCAN", "starting_structure": "a measured one from the Crystallography Open Database"}, "ground_state": {"method": "r²SCAN", "program": "our DFT code", "energy_above_hull_meV_per_atom": 0, "magnetic_order": "none"}, "run_times": {"this_property": ["Our DFT code, r²SCAN single point with Bader charges (12 atoms, 245 k-points): 11 s on 4 vCPUs (AMD EPYC)."]}}